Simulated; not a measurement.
{"formula": "Dy3Au3Sb4", "space_group": "I-43d", "property": "elastic stiffness", "method": {"name": "r²SCAN, from the stresses under strains of about 1% with the atoms relaxed, at 0 K", "program": "our DFT code", "known_error": "In our tests of r²SCAN on semiconductors and insulators without moments, the bulk modulus was typically 6% from the measured one (167 crystals), and the shear modulus 4%, mostly too high (57)."}, "notes": ["The constants are the independent ones, in Voigt's notation.", "The first three moduli are a polycrystal's, as Hill's means of Reuss's and Voigt's bounds, and they give the sound speeds and the Debye temperature. The hydrostatic bulk modulus is a single crystal's, in the limit of zero pressure. The minimum conductivity is Cahill's estimate of what vibrations alone would carry in the same solid fully disordered, at high temperature, and isn't the crystal's.", "An elastically stable crystal can still have unstable vibrations.", "With 4f held in the core, any softening from those electrons' order or their response to a strain is left out. In our tests on 19 such crystals of trivalent lanthanides, eight of them elements, the bulk modulus was typically 4% from the measured one.", "The values leave out spin–orbit coupling.", "The remaining notes are on the crystal's structure and ground state.", "Dy is calculated as trivalent, with its 4f electrons held in the core, so their moment and levels are left out. Its PAW file is pslibrary's, regenerated with an added f projector that was set by agreement with VASP.", "The ground state's values with spin–orbit coupling are our DFT code's without it, plus the changes that VASP finds in r²SCAN, since our DFT code can't add it with our PAW files that hold 4f electrons in the core."], "caution": "The crystal's structure or ground state is in some doubt; see the notes after the results.", "structure": {"cell": {"a": 9.878}, "sites": [["Dy", "12a", 0.375, 0, 0.25], ["Au", "12b", 0.875, 0, 0.25], ["Sb", "16c", 0.0874, 0.0874, 0.0874]], "relaxed_in": "r²SCAN", "starting_structure": "a calculated one from the Materials Project"}, "values": {"bulk_modulus_GPa": 88.6, "shear_modulus_GPa": 43.8, "young_modulus_GPa": 113, "poisson_ratio": 0.29, "elastically_stable": true, "elastic_constants_GPa": {"C11": 145, "C12": 60.4, "C44": 44.9}, "density_g_per_cm3": 10.8, "hydrostatic_bulk_modulus_GPa": 88.6, "bulk_modulus_bounds_GPa": [88.6, 88.6], "shear_modulus_bounds_GPa": [43.8, 43.9], "universal_anisotropy_index": 0.01, "bulk_over_shear_modulus": 2.02, "young_moduli_along_x_y_z_GPa": [109, 109, 109], "linear_compressibilities_along_x_y_z_per_TPa": [3.76, 3.76, 3.76], "longitudinal_sound_speed_km_per_s": 3.69, "transverse_sound_speed_km_per_s": 2.02, "mean_sound_speed_km_per_s": 2.25, "debye_temperature_K": 232, "minimum_lattice_thermal_conductivity_W_per_m_K": 0.52}, "ground_state": {"method": "r²SCAN", "program": "our DFT code", "energy_above_hull_meV_per_atom": 0, "magnetic_order_without_4f_moments": "none"}, "notes_on_the_results": {"notes": ["The remaining notes are on the crystal's structure and ground state.", "Without spin–orbit coupling, a narrow gap in r²SCAN of a compound of Sb, Te, Hg or Tl can be too wide as well as too narrow."]}, "run_times": {"this_property": ["Our DFT code, r²SCAN relaxation in a fixed cell for the elastic constants, 3 runs (20 atoms, 5×5×5 k-mesh): from 13 s (1 step) to 1.7 min (4 steps) on 16 vCPUs (AMD EPYC), summing to 3.4 min."]}}